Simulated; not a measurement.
{"formula": "SrPdIn3", "space_group": "I4mm", "property": "plasma frequency and Fermi velocity", "method": {"name": "r²SCAN", "program": "The DFT code and BoltzTraP2 26.3.1", "known_error": "In our tests on 28 metals, its plasma frequencies missed the measured ones by 13% in the median and were mostly too high, most of all in the magnets Fe and FeSn, at 1.7 and 2.6 times the measured."}, "notes": ["BoltzTraP2 interpolated the bands from 153 irreducible k-points. The sums over the Fermi surface are at 300 K, without spin–orbit coupling. The plasma frequency is Drude's, unscreened. All electrons are taken to have one mean free path λ, which isn't calculated. Correlations that make electrons heavier are left out."], "values": {"plasma_frequency_eV": 5.61, "rms_fermi_velocity_1e5_m_per_s": 8.47, "resistivity_times_mean_free_path_1e-16_ohm_m2": 13.6, "lowest_plasma_frequency_eV": 5.37, "highest_plasma_frequency_eV": 5.73, "resistivity_times_mean_free_path_along_best_axis_1e-16_ohm_m2": 12.6, "resistivity_times_mean_free_path_along_worst_axis_1e-16_ohm_m2": 16.3}, "structure": {"cell": {"a": 4.643, "c": 11.933}, "sites": [["Sr", "2a", 0, 0, 0], ["Pd", "2a", 0, 0, 0.3814], ["In", "2a", 0, 0, 0.6029], ["In", "4b", 0, 0.5, 0.2631]], "relaxed_in": "r²SCAN", "starting_structure": "a calculated one from the Alexandria database"}, "ground_state": {"method": "r²SCAN", "program": "dft", "energy_above_hull_meV_per_atom": 27, "magnetic_order": "none"}, "notes_on_the_results": {"notes": ["The plasma frequency is 5.73 eV in the ab plane and 5.37 along c, with a root mean square of 5.61. On their own k-mesh, these sums have 0.43 states per eV and atom at the Fermi level.", "The resistivity times λ is 12.6 × 10⁻¹⁶ Ω m² in the ab plane and 16.3 along c, with a harmonic mean of 13.6."]}, "run_times": {"this_property": ["r²SCAN single point with band energies, 3 runs (5 atoms, 400 k-points): from 18 s (bands at 65 k-points) to 53 s (bands at 320 k-points) on 4 vCPUs (Intel Xeon), summing to 99 s.", "BoltzTraP2, band interpolation and Boltzmann transport, 2 runs (5 atoms, 4 bands): 8 s (65 irreducible k-points) and 8 s (153 irreducible k-points) on 4 vCPUs (AMD EPYC).", "Together these used 7.7 vCPU-minutes."]}}